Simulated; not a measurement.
{"formula": "Mn6O11F", "space_group": "C2", "property": "plasma frequency and Fermi velocity", "method": {"name": "r²SCAN+U (U = 1.7 eV on Mn)", "program": "The DFT code and BoltzTraP2 26.3.1", "known_error": "In our tests on 28 metals, its plasma frequencies missed the measured ones by 13% in the median and were mostly too high, most of all in the magnets Fe and FeSn, at 1.7 and 2.6 times the measured."}, "notes": ["BoltzTraP2 interpolated the bands from 185 irreducible k-points. The sums over the Fermi surface are at 300 K, without spin–orbit coupling. The plasma frequency is Drude's, unscreened. All electrons are taken to have one mean free path λ, which isn't calculated. Correlations that make electrons heavier are left out.", "These figures depend on the U, and this method can leave a real Mott insulator metallic.", "These are the figures of the magnetic order that is given, and can change much with that order.", "The remaining notes are on the crystal's structure and ground state.", "r²SCAN+U can choose the wrong magnetic order, or give one to a crystal that really has none."], "caution": "The crystal's structure or ground state is in some doubt; see the notes after the results.", "values": {"plasma_frequency_eV": 1.92, "rms_fermi_velocity_1e5_m_per_s": 3.48, "resistivity_times_mean_free_path_1e-16_ohm_m2": 48.8, "lowest_plasma_frequency_eV": 1.25, "highest_plasma_frequency_eV": 2.48, "resistivity_times_mean_free_path_along_best_axis_1e-16_ohm_m2": 32.7, "resistivity_times_mean_free_path_along_worst_axis_1e-16_ohm_m2": 92.6}, "structure": {"cell": {"a": 8.496, "b": 6.347, "c": 6.841, "beta": 111.55}, "sites": [["Mn", "2a", 0, 0, 0], ["Mn", "2b", 0, 0.0193, 0.5], ["Mn", "4c", 0.1666, 0.5241, 0.6667], ["Mn", "4c", 0.1749, 0.5285, 0.1754], ["O", "2a", 0, 0.7114, 0], ["O", "4c", 0.0658, 0.5215, 0.3703], ["O", "4c", 0.1011, 0.0202, 0.2942], ["O", "4c", 0.1646, 0.2168, 0.6643], ["O", "4c", 0.1655, 0.828, 0.6659], ["O", "4c", 0.2301, 0.0192, 0.0346], ["F", "2a", 0, 0.3204, 0]], "relaxed_in": "r²SCAN+U (U = 1.7 eV on Mn)", "starting_structure": "a calculated one from the Materials Project"}, "ground_state": {"method": "r²SCAN+U", "program": "dft", "energy_above_hull_meV_per_atom": 28, "magnetic_order": "antiferromagnetic", "kind_of_order_is_decided_in_this_method": false}, "notes_on_the_results": {"notes": ["The plasma frequency is 2.48 eV along b, 1.82 at 3° from [101] and 1.25 at 10° from [10−1], with a root mean square of 1.92. On their own k-mesh, these sums have 0.11 states per eV and atom at the Fermi level.", "The resistivity times λ is 32.7 × 10⁻¹⁶ Ω m² along b, 49.9 at 2° from [101] and 92.6 at 11° from [10−1], with a harmonic mean of 48.8.", "The remaining notes are on the crystal's structure and ground state.", "The magnetic order is undecided, since the lowest states are too close to rank with confidence.", "The crystal comes out as a metal with its U, which suits insulators: a U favours moments, and an order of charges or orbitals that would open a gap can be missed."]}, "run_times": {"this_property": ["r²SCAN+U single point with band energies, 3 runs (36 atoms, 280 k-points, spin-polarised): from 2.5 min (bands at 185 k-points) to 5.9 min (bands at 320 k-points) on 16 vCPUs (AMD EPYC), summing to 11 min.", "BoltzTraP2, band interpolation and Boltzmann transport, 2 runs (36 atoms, 8 bands): 3 s (70 irreducible k-points) and 4 s (185 irreducible k-points) on 4 vCPUs (AMD EPYC).", "Together these used 3.0 vCPU-hours."]}}